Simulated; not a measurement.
{"formula": "Mg2SnSe4", "space_group": "Pnma", "property": "orbital make-up of the electronic states", "method": {"name": "r²SCAN+rVV10, with Löwdin's projections of the states", "program": "our DFT code", "known_error": "In our tests on 61 crystals, our DFT code and VASP agreed within 0.05 eV on a centre and 1 point on a share nine times in ten, but another choice of orbitals often changes a share by 10 to 60% of itself, and typically moves a centre by 0.1 eV, or by 0.3 for an early metal's d and 0.7 for a metal's p."}, "notes": ["Our DFT code projects the states on free atoms' orbitals, made orthogonal by Löwdin's method, and our own script averages over energy, so counts and shares are approximate.", "A shell's centre is the mean energy of the middle 80% of its filled states, over all its element's atoms, and its marks are the means around their 10% and 90% points. Its count includes its share of the bonds, so a formally empty shell has one too.", "Energies are from the valence-band top, and states are counted down to −17 eV. A shell may have gaps between its marks, so its centre is a mean and needn't be a level. Weight in a distant band can pull a mark far out, and the centre too.", "The shares of the highest filled and the lowest empty state are means over any states that are degenerate with them. Those within 0.3 eV can differ, since a flatter band nearby can outweigh that state.", "The rest of the states lies in shells that aren't named, such as most elements' outer s, or in no orbital, as between the atoms. Most metals' empty p shells aren't projected on, so their neighbours' counts and shares take in part of that weight.", "These states are calculated without spin–orbit coupling, which would split Se 4p and Sn 5p.", "The remaining notes are on the crystal's structure and ground state.", "The gap in r²SCAN+rVV10 is typically 20 to 30% too narrow, by our tests.", "With spin–orbit coupling a gap in r²SCAN+rVV10 is usually too narrow, so it needn't be nearer the real one than the gap without."], "caution": "The crystal's structure or ground state is in some doubt; see the notes after the results.", "values": {"filled_shells": {"Sn 5s": {"electrons_per_atom": 1.2, "centre_eV": -7.87, "lower_mark_eV": -13.1, "upper_mark_eV": -5.7}, "Sn 5p": {"electrons_per_atom": 2.1, "centre_eV": null, "lower_mark_eV": null, "upper_mark_eV": -1.8}, "Se 4p": {"electrons_per_atom": 4.9, "centre_eV": -1.91, "lower_mark_eV": -4.3, "upper_mark_eV": -0.5}}, "shares_within_0.3_eV_of_the_valence_band_top_percent": {"Se 4p": 97, "the rest": 2}, "shares_within_0.3_eV_of_the_conduction_band_bottom_percent": {"Se 4p": 53, "Sn 5s": 32, "Sn 5p": 2, "the rest": 12}, "shares_of_the_highest_filled_state_percent": {"Se 4p": 98, "the rest": 2}, "shares_of_the_lowest_empty_state_percent": {"Se 4p": 51, "Sn 5s": 34, "Sn 5p": 2, "the rest": 13}}, "structure": {"cell": {"a": 13.61, "b": 7.88, "c": 6.517}, "sites": [["Mg", "4a", 0, 0, 0], ["Mg", "4c", 0.2314, 0.25, 0.5006], ["Sn", "4c", 0.4116, 0.25, 0.92], ["Se", "4c", 0.0782, 0.25, 0.7562], ["Se", "4c", 0.4076, 0.25, 0.3032], ["Se", "8d", 0.1694, 0.5018, 0.239]], "relaxed_in": "r²SCAN+rVV10", "starting_structure": "a calculated one from the Materials Project"}, "ground_state": {"method": "r²SCAN+rVV10", "program": "our DFT code", "energy_above_hull_meV_per_atom": 11, "magnetic_order": "none"}, "notes_on_the_results": {"notes": ["Part of Sn 5p lies far down, among the s bands, which pull its lower mark down to −12.3 eV, and can pull its centre too, which comes out at −5.08 eV, so neither is given as a value.", "The remaining notes are on the crystal's structure and ground state.", "The ground state's band edges weren't searched for again with spin–orbit coupling, so its gap with that may be too wide."]}, "run_times": {"this_property": ["Our DFT code, r²SCAN+rVV10 single point with density of states (28 atoms, 48 k-points, 252-point k-mesh for the density of states): 86 s on 16 vCPUs (AMD EPYC)."]}}